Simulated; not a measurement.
{"formula": "K3Cr2Cl7", "space_group": "I4/mmm", "property": "plasma frequency and Fermi velocity", "method": {"name": "r²SCAN+U+rVV10 (U = 1 eV on Cr)", "program": "The DFT code and BoltzTraP2 26.3.1", "known_error": "In our tests on 28 metals, its plasma frequencies missed the measured ones by 13% in the median and were mostly too high, most of all in the magnets Fe and FeSn, at 1.7 and 2.6 times the measured."}, "notes": ["BoltzTraP2 interpolated the bands from 198 irreducible k-points. The sums over the Fermi surface are at 300 K, without spin–orbit coupling. The plasma frequency is Drude's, unscreened. All electrons are taken to have one mean free path λ, which isn't calculated. Correlations that make electrons heavier are left out.", "These figures depend on the U, and this method can leave a real Mott insulator metallic.", "These are the figures of the magnetic order that is given, and can change much with that order.", "The remaining notes are on the crystal's structure and ground state.", "r²SCAN+U+rVV10 can choose the wrong magnetic order, or give one to a crystal that really has none."], "caution": "Some of these results are doubtful; see the notes after them.", "values": {"plasma_frequency_eV": 1.69, "rms_fermi_velocity_1e5_m_per_s": 4.22, "resistivity_times_mean_free_path_1e-16_ohm_m2": 90.2, "lowest_plasma_frequency_eV": 0.15, "highest_plasma_frequency_eV": 2.07, "resistivity_times_mean_free_path_along_best_axis_1e-16_ohm_m2": 60.4, "resistivity_times_mean_free_path_along_worst_axis_1e-16_ohm_m2": null, "spin_polarisation_of_current_percent": 100}, "structure": {"cell": {"a": 4.909, "c": 25.121}, "sites": [["K", "2a", 0, 0, 0], ["K", "4e", 0, 0, 0.1814], ["Cr", "4e", 0, 0, 0.4014], ["Cl", "2b", 0, 0, 0.5], ["Cl", "4e", 0, 0, 0.3033], ["Cl", "8g", 0, 0.5, 0.0958]], "relaxed_in": "r²SCAN+U+rVV10 (U = 1 eV on Cr)", "starting_structure": "a calculated one from the Alexandria database"}, "ground_state": {"method": "r²SCAN+U+rVV10", "program": "dft", "energy_above_hull_meV_per_atom": 26, "magnetic_order": "ferromagnetic", "kind_of_order_is_decided_in_this_method": false}, "notes_on_the_results": {"notes": ["The plasma frequency is 2.07 eV in the ab plane and 0.15 along c, with a root mean square of 1.69.", "The resistivity times λ is 60.4 × 10⁻¹⁶ Ω m² in the ab plane and 6800 along c, with a harmonic mean of 90.2. A product of over 999 isn't given as a value, since it is only rough, and the k-mesh's noise can make it far too low.", "The mean plasma frequency is 1.69 eV for the majority spin and 0.00 eV for the minority spin, which add in squares. In these sums the two spins have 0.15 and 0.00 states per eV and atom. With one relaxation time, the current's spin polarisation is 100%, in favour of the majority spin.", "A plasma frequency under 0.2 eV may be mostly the k-mesh's noise.", "The remaining notes are on the crystal's structure and ground state.", "The magnetic order is undecided, since the lowest states are too close to rank with confidence.", "The Cr ions lie on a symmetry axis and, by a rough count from the net moment, may have their d level partly filled, and no run started from a Jahn–Teller distortion that alternates from ion to ion. So r²SCAN+U+rVV10 could have missed a gap that needs such a distortion, or an order of the orbitals or charges.", "The crystal comes out as a metal with its U, which suits insulators: a U favours moments, and an order of charges or orbitals that would open a gap can be missed."]}, "run_times": {"this_property": ["r²SCAN+U+rVV10 single point with band energies, 5 runs (12 atoms, 288 k-points, spin-polarised): from 8 s (bands at 35 k-points) to 85 s (bands at 320 k-points) on 16 vCPUs, summing to 3.9 min.", "BoltzTraP2, band interpolation and Boltzmann transport, 3 runs (12 atoms, 4 bands): from 3 s (35 irreducible k-points) to 4 s (72 irreducible k-points) on 4 vCPUs (AMD EPYC), summing to 10 s.", "Together these used 63 vCPU-minutes."]}}